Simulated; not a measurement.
{"conductor": "RhAl (CsCl type)", "fault": "a fault with a vector of about [0.7 -0.7 0.5], which began as the antiphase boundary on (1 1 0), with the vector 1/2[1 -1 1]", "series": ["Planar faults in RhAl (CsCl type)", "The antiphase boundary on (1 1 0), with the vector 1/2[1 -1 1], in CsCl type conductors"], "method_of_the_energies": "Plane-wave PAW DFT in our DFT code, at 0 K, without vibrations or spin–orbit coupling. The periodic cell has 36 atoms, and two faults about 19 Å apart, which an inversion makes alike. r²SCAN relaxed its atoms (to 0.015 eV/Å, on a coarser mesh, and without the program's test for saddles) and its third vector. The energies are single points on a mesh of 948 k-points in the whole zone, in 2 layers along the normal, with a Gaussian smearing of 0.15 eV extrapolated to none, and with the search for lower electronic states on. Those in PBEsol and RPBE are on r²SCAN's structures, scaled evenly to each method's own bulk volume. The plane waves fade out smoothly around 450 eV in r²SCAN, 450 eV in PBEsol and 450 eV in RPBE. The fault's energy is the excess over the perfect crystal, on the same k-points in the plane, so that much of their error cancels.", "method_of_the_resistance": "Landauer transmission at zero bias between two semi-infinite perfect crystals, from plane-wave PAW DFT in our DFT code, in r²SCAN, PBEsol and LAK (the meta-GGA of Lebeda, Aschebrock and Kümmel), all on one structure. The junction's potential comes from a slab of 48 atoms, with about 15 Å or more of each crystal, k-points that span 38 Å or more, a Gaussian smearing of 0.1 eV and no search for lower electronic states. The program then solved that slab again with Fermi–Dirac occupations at 300 K, on k-points that it chose for an error of 2% in the resistance (468 inequivalent ones in r²SCAN, where the table of runs counts the first run's). Each crystal's potential comes from a bulk run of its own. The plane waves fade out smoothly around 450 eV in r²SCAN, 360 eV in PBEsol and 570 eV in LAK. The conductance per area, G, is averaged over the electrons' energies at 300 K, with the atoms at rest, and is summed over 1,444 inequivalent k-points in r²SCAN, which the program refined. With G₁ and G₂ the perfect crystals' ballistic conductances, the specific resistance is 1/G − (1/G₁ + 1/G₂)/2, a formula that takes the arriving electrons' directions to be randomised. 1 fΩ m² is 10⁻¹⁵ Ω m². The junction is one fault of the periodic cell, cut midway to the next on each side, and not relaxed again.", "structure_found_by": "The crystal above a plane was moved by the vector. r²SCAN relaxed that from a shaken start, in its smallest repeat. So it's the sharp fault, with no search for a wider or rebuilt one.", "tests": "For four faults in Cu, Ru and NiAl, a cell about 1.5 times as long, on finer meshes, changed the energy by under 1% and the resistance by under 3%. On 15 ordered grain boundaries in 11 conductors, 25 Å of each crystal in the slab changed the resistance by at most 0.5%. As a second code, SIESTA with TBtrans repeated 21 of our smaller general boundaries and faults in PBEsol, on the same structures and by the same formula. Of those, 9 had guests, and all were drawn at random. Our DFT code's whole resistance differed from SIESTA's by a median 0.9%, and by at most 19%.", "lab_check": "We found no usable measurement of the resistance of a boundary or fault in such a compound. On elemental metals' clean boundaries this method missed its lab check, as in earlier studies, since real polycrystals resisted up to several times as much. These energies haven't been compared with measurements.", "geometry": {"r²SCAN_lattice_constants_A": [2.979, 2.979, 2.979], "further_slide_as_it_relaxed_A": 0.8}, "doubts": ["Some of these results are doubtful; see the notes after them."], "energy_J_m2": {"r²SCAN": 0.751, "PBEsol": 0.699, "RPBE": 0.598}, "resistance": {"r²SCAN": {"specific_resistance_fOhm_m2": 3.43, "conductance_per_fOhm_m2": 0.1708, "perfect_crystal's_ballistic_conductance_per_fOhm_m2": 0.412, "percent_of_channels_reflected": 58.6, "program's_estimate_of_the_k_sum's_error_in_the_conductance_percent": 1.3}, "PBEsol": {"specific_resistance_fOhm_m2": 3.31, "conductance_per_fOhm_m2": 0.1762, "perfect_crystal's_ballistic_conductance_per_fOhm_m2": 0.423, "percent_of_channels_reflected": 58.3, "program's_estimate_of_the_k_sum's_error_in_the_conductance_percent": 1.2}, "LAK": {"specific_resistance_fOhm_m2": 3.68, "conductance_per_fOhm_m2": 0.1615, "perfect_crystal's_ballistic_conductance_per_fOhm_m2": 0.398, "percent_of_channels_reflected": 59.4, "program's_estimate_of_the_k_sum's_error_in_the_conductance_percent": 1.2}}, "its_range_across_methods_as_percent_of_their_mean": 10.6, "resistivity_that_one_such_fault_across_a_line_every_10_nm_would_add_uOhm_cm": {"r²SCAN": 34.3, "PBEsol": 33.1, "LAK": 36.8}, "copper_by_the_same_methods": {"of": "the mean of six asymmetric high-angle grain boundaries", "specific_resistance_fOhm_m2": {"r²SCAN": 0.185, "PBEsol": 0.184, "LAK": 0.19}, "this_one's_over_that": {"r²SCAN": 19, "PBEsol": 18, "LAK": 19}}, "the_fault": {"about": "In r²SCAN, against the perfect crystal with as many atoms. An atom is disturbed if its dozen or so nearest neighbours lie, as a root mean square, over 0.26 Å from their places on either side, where one of the wrong element counts as missing.", "repeat's_area_A2": 12.6, "excess_volume_A3_per_A2": 0.2, "disturbed_atoms_per_nm2": 31.9, "thickness_of_their_layer_A": 2.4, "change_in_pairs_within_2.78_A_per_nm2": {"Al–Al": 0.0, "Al–Rh": -15.9, "Rh–Rh": 0.0}, "shortest_distances_A": {"Al–Al": {"here": 2.85, "in_the_bulk": 2.98}, "Al–Rh": {"here": 2.52, "in_the_bulk": 2.58}, "Rh–Rh": {"here": 2.93, "in_the_bulk": 2.98}}, "roomiest_hole's_distance_to_its_atoms_A": {"here": 1.94, "in_the_bulk": 1.67}}, "structure": {"repeat_in_the_plane_A": [[2.9785, 0.0, 0.0], [0.0, 4.2123, 0.0]], "lower_crystal": {"fills_the_heights_below_A": -1.053, "vectors_A": [[-2.9785, 0.0, 0.0], [0.0, -4.2123, 0.0], [0.0, 2.1062, 2.1061]], "atoms_A": [["Rh", 2.978, 2.106, -2.106], ["Al", 1.489, 2.106, 0.0]]}, "atoms_between_A": [["Al", 1.489, 2.106, 0.0], ["Rh", 0.0, 0.0, 0.0], ["Rh", 0.0, 2.109, 2.096], ["Al", 1.489, 0.004, 2.112], ["Rh", 0.0, 0.007, 4.193], ["Al", 1.489, 2.115, 4.222], ["Rh", -0.001, 2.126, 6.278], ["Al", 1.488, 0.021, 6.351], ["Rh", -0.001, 0.091, 8.379], ["Al", 1.488, 2.182, 8.469], ["Al", -0.003, 1.195, 10.686], ["Rh", 1.487, 3.286, 10.776], ["Al", -0.003, 3.356, 12.804], ["Rh", 1.487, 1.251, 12.877], ["Al", -0.003, 1.262, 14.933], ["Rh", 1.486, 3.37, 14.962], ["Al", -0.003, 3.373, 17.043], ["Rh", 1.486, 1.267, 17.059], ["Al", -0.003, 1.27, 19.155], ["Rh", 1.486, 3.376, 19.155]], "upper_crystal": {"fills_the_heights_above_A": 20.208, "vectors_A": [[-2.9785, 0.0, 0.0], [0.0, -4.2123, 0.0], [0.0, 2.1062, 2.1061]], "atoms_A": [["Rh", 1.486, 1.27, 17.049], ["Al", -0.003, 1.27, 19.155]]}}, "notes_on_the_results": {"doubts": ["Its two sides slid by a further 0.8 Å, so its vector is now about [0.7 -0.7 0.5] in the conventional cell's three vectors, and its values aren't those of the ideal antiphase boundary."]}, "run_times": ["r²SCAN relaxation of the bulk, in our DFT code (2 atoms): 7 s on 16 vCPUs (AMD EPYC).", "r²SCAN relaxation of the faulted cell, in our DFT code (36 atoms): 9 s on one H200.", "r²SCAN single points of the grains' perfect crystals, in our DFT code, 2 runs (2 atoms): 7 to 22 s each on one H100.", "r²SCAN single point of the bicrystal, in our DFT code (36 atoms): 24 s on one H200.", "PBEsol relaxation of the bulk, in our DFT code (2 atoms): 8 s on one H200.", "PBEsol single point of the bicrystal, in our DFT code (36 atoms): 21 s on one H200.", "PBEsol single points of the grains' perfect crystals, in our DFT code (2 atoms): 16 s on one H200.", "RPBE relaxation of the bulk, in our DFT code (2 atoms): 7 s on one H200.", "RPBE single point of the bicrystal, in our DFT code (36 atoms): 21 s on one H200.", "RPBE single points of the grains' perfect crystals, in our DFT code (2 atoms): 15 s on one H200.", "r²SCAN transmission in our DFT code (48 atoms): 59 s on one H200.", "PBEsol transmission in our DFT code (48 atoms): 40 s on one H200.", "LAK transmission in our DFT code (48 atoms): 72 s on one H200."]}